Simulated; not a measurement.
{"formula": "Hf2Co2Si", "space_group": "Cmmm", "property": "magnetic ordering temperature, exchange couplings and magnons", "method": {"name": "r²SCAN linear response, with a classical Monte Carlo", "program": "The DFT code and UppASD 6.0.2"}, "notes": ["The spins are turned slightly, with all the electrons free to relax, and the energy is mapped on E = −Σ J e·e over pairs of unit vectors, so a positive J favours parallel spins.", "The Curie–Weiss temperature is much rougher than an ordering temperature, and can have the wrong sign where couplings compete.", "A coupling's neighbours are the number of such pairs that an atom of its first site has, on average.", "The values leave out spin–orbit coupling.", "The remaining notes are on the crystal's structure and ground state.", "r²SCAN puts the magnetic metals Cr, Fe and Co too low in energy beside many of their compounds, so one that has been made can seem unstable, most of all where that element is among its competing phases.", "r²SCAN can give a metal moments that are too large, or that the real one lacks, and can choose the wrong order."], "caution": "Some of these results are doubtful; see the notes after them.", "structure": {"cell": {"a": 3.987, "b": 12.352, "c": 3.162}, "sites": [["Hf", "4i", 0, 0.1384, 0], ["Co", "4j", 0, 0.3173, 0.5], ["Si", "2c", 0.5, 0, 0.5]], "relaxed_in": "r²SCAN", "starting_structure": "a guess, made by putting other elements into a structure that a learned potential had relaxed, and scaling its cell"}, "values": {"neel_temperature_K": 414, "mean_field_temperature_K": 572, "curie_weiss_temperature_K": 190, "model_keeps_the_order": true, "magnon_bandwidth_meV": 891, "fastest_magnon_speed_km_per_s": 170, "slowest_magnon_speed_km_per_s": 76, "mean_spins_with_what_they_induce_μB": {"Co": 0.5}, "chief_couplings": [{"pair": "Co–Co", "distance_Å": 2.6, "neighbours": 2, "spins": "opposed", "J_meV": -11.5}, {"pair": "Co–Co", "distance_Å": 3.16, "neighbours": 2, "spins": "parallel", "J_meV": 32.0}, {"pair": "Co–Co", "distance_Å": 3.99, "neighbours": 2, "spins": "parallel", "J_meV": -3.5}, {"pair": "Co–Co", "distance_Å": 4.09, "neighbours": 4, "spins": "opposed", "J_meV": -5.2}, {"pair": "Co–Co", "distance_Å": 4.51, "neighbours": 1, "spins": "parallel", "J_meV": 21.5}, {"pair": "Co–Co", "distance_Å": 6.32, "neighbours": 2, "spins": "parallel", "J_meV": 6.8}]}, "ground_state": {"method": "r²SCAN", "program": "dft", "energy_above_hull_meV_per_atom": 261, "magnetic_order": "antiferromagnetic"}, "notes_on_the_results": {"notes": ["In this calculation it is a metal. The moment on Hf (0.14 μB) counts as induced, and not as a spin. Induced moments are by Hirshfeld's partitioning.", "All of one atom's couplings add up to: Co +148 meV. In such a sum each counts as positive where it favours this order. The model fades them out between 12 and 24 Å, and each sum is of the faded ones, though the chief couplings are given whole. In the model, parallel spins lie 49 meV per spin above this order, with the structure held.", "In the model this order is stable against every small turn, so no spiral, canting or other order lies lower.", "Moments this small change their size as they turn, which the model leaves out, so the temperatures may be wrong by a factor of two or more.", "The magnons are from linear spin-wave theory without anisotropy. The higher magnons would be broadened by the electrons' spin flips. The model holds these small moments at a fixed size, so its magnons may be far off.", "The response is on a k-mesh of 648 points, with a smearing of 0.1 eV.", "A metal's distant couplings converge slowly. In our test on 142 metals of up to 16 atoms, by the force theorem, a k-mesh 1.5 times as fine, with the couplings faded out by 36 Å, changed the mean-field temperature by a median 1%. It changed those stiffnesses and magnon speeds that we would give as values by a median 3%, and one in ten by over 14%, and it reversed the order's stability against small turns in 9 of the metals."]}, "run_times": {"this_property": ["r²SCAN single point (10 atoms, 112 k-points, spin-polarised, light settings): 13 s on 4 vCPUs (AMD EPYC).", "r²SCAN single point with exchange couplings (10 atoms, 648 k-points, spin-polarised): 7.6 min on 16 vCPUs (Intel Xeon).", "UppASD, classical Heisenberg Monte Carlo temperature scan with the model's ground state and spin waves (4 spins and 2,992 couplings per cell, supercells of some thousands of spins): 5.5 min on 4 vCPUs (AMD EPYC).", "Together these used 2.4 vCPU-hours."]}}